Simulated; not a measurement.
{"material": "amorphous Zn₀.₆Ho₀.₄O₁.₂ on GaN", "family": "amorphous insulators on GaN and silicon carbide", "design": {"channel": "GaN", "host": "Zn", "guest": "Ho", "share": 0.4, "nitrogen": 0}, "what": "one periodic stack of amorphous Zn₀.₆Ho₀.₄O₁.₂ and GaN(0001), with two interfaces", "formula": "Ga120Ho22Zn33H18N120O75", "method": "Quenched from the melt with the learned potential PET-MAD, and partly relaxed in r²SCAN (our DFT code) with the channel's inner planes held. The barriers use this stack's line-up, HSE06 edges for the channel, and dielectric-dependent PBE0 edges for the vibrating glass. The channel is two mirrored halves, whose backs are capped with hydrogen and face each other across a gap.", "check_against_measurements": {"summary": "Barriers for holes were compared with 18 photoemission values from three groups, mostly of simple oxides on GaN. A change of insulator within one group's values was 0.63 eV off, against 1.03 eV for predicting no change, but among the metal oxides alone it was hardly better than predicting no change. Barriers for electrons failed the same check (1.6 eV off, no better than no change), and oxynitrides, the interface's own dipole and the other properties are unchecked.", "properties": {"barrier for holes": {"bar": "missed, with an error in a change of 0.63 eV, where 0.5 was allowed and predicting no change gives 1.03", "least_change_taken_as_resolved": "0.65 eV"}}, "failed": {"barrier for electrons": "an error in a change of 1.63 eV, against a bar of 0.50 and 1.60 for predicting no change"}}, "known_limit": "Against 12 measured cases on GaN and SiC, ten of this method's conduction edges were within about 0.8 eV, as often high as low. MgO's was about 3 eV too low, and that of an oxide of Al and Ti 1.5 eV too high. So a change in the barrier for electrons between insulators was no better than predicting none. Where our DFT code holds a lanthanide's 4f shell in the core, it uses pslibrary's PAW files with an added f projector. That projector was set by agreement with VASP, so a repeat in VASP isn't wholly independent.", "caveats": ["The learned potential treated Ho as Y. DFT has Ho with its 4f shell in the core, so the edges leave out any 4f levels.", "By our own rule, a cell is partly crystallised if its cations' strongest Bragg peak is over half a perfect crystal's. Glassy ones have 0.15 to 0.4 of it, and some lie between.", "The hybrid's gaps of these glasses can miss those of real films by about 2 eV either way. Silica's is 9.9 eV against a measured 8.9 (Afanas'ev and Stesmans, 2000), and MgO's barriers on GaN are 2.3 eV for holes and 0.1 for electrons, against a measured 1.2 and 2.8 (Supardan and colleagues, 2019)."], "against_photoemission": "This very pair wasn't compared. In the check's ZnO on GaN, the barrier for holes is 0.71 eV below one group's measured value. This design may miss by another amount.", "quench_ps": 13.8, "partly_crystallised": false, "strongest_bragg_peak_of_the_cations": 0.374, "barriers_ev": {"electrons": 0.088, "holes": 0.906}, "r2scan_gap_at_one_k_point_ev": 2.327, "largest_force_left_ev_angstrom": 0.057, "structure_from_learned_potential": {"lattice_angstrom": [[9.567, 5.524, 0.0], [-9.567, 5.524, 0.0], [0.0, 0.0, 47.561]], "sites_fractional": [["Ga", 0.9992, 0.502, 0.589], ["Ga", 0.1685, 0.8382, 0.59], ["Ga", 0.001, 0.0006, 0.5907], ["Ga", 0.1707, 0.3406, 0.5893], ["Ga", 0.337, 0.6687, 0.5889], ["Ga", 0.3366, 0.1711, 0.5914], ["Ga", 0.5021, 0.5032, 0.59], ["Ga", 0.6703, 0.8408, 0.5909], ["Ga", 0.5032, 0.0032, 0.5912], ["Ga", 0.6698, 0.3365, 0.5894], ["Ga", 0.8361, 0.6683, 0.59], ["Ga", 0.8388, 0.1685, 0.5885], ["N", 0.1695, 0.6712, 0.5767], ["N", 0.3367, 0.0044, 0.5776], ["N", 0.169, 0.1697, 0.5775], ["N", 0.3374, 0.5038, 0.5758], ["N", 0.5028, 0.8375, 0.5769], ["N", 0.5009, 0.3356, 0.5767], ["N", 0.6685, 0.6717, 0.5772], ["N", 0.8366, 0.0006, 0.5761], ["N", 0.6689, 0.1675, 0.5765], ["N", 0.8341, 0.5024, 0.5758], ["N", 0.0029, 0.8361, 0.5764], ["N", 0.0034, 0.3374, 0.5757], ["Ga", 0.167, 0.6674, 0.5355], ["Ga", 0.3341, 0.0008, 0.5359], ["Ga", 0.167, 0.1668, 0.536], ["Ga", 0.334, 0.5004, 0.535], ["Ga", 0.5009, 0.8343, 0.5356], ["Ga", 0.4998, 0.3334, 0.5356], ["Ga", 0.6669, 0.6676, 0.5359], ["Ga", 0.8337, 0.9995, 0.5353], ["Ga", 0.6666, 0.1665, 0.5355], ["Ga", 0.8333, 0.5004, 0.5351], ["Ga", 0.0003, 0.8337, 0.5355], ["Ga", 0.0005, 0.3339, 0.535], ["N", 0.0, 0.5, 0.5219], ["N", 0.1667, 0.8333, 0.5219], ["N", 0.0, 0.0, 0.5219], ["N", 0.1667, 0.3333, 0.5219], ["N", 0.3333, 0.6667, 0.5219], ["N", 0.3333, 0.1667, 0.5219], ["N", 0.5, 0.5, 0.5219], ["N", 0.6667, 0.8333, 0.5219], ["N", 0.5, 0.0, 0.5219], ["N", 0.6667, 0.3333, 0.5219], ["N", 0.8333, 0.6667, 0.5219], ["N", 0.8333, 0.1667, 0.5219], ["Ga", 0.0, 0.5, 0.4807], ["Ga", 0.1667, 0.8333, 0.4807], ["Ga", 0.0, 0.0, 0.4807], ["Ga", 0.1667, 0.3333, 0.4807], ["Ga", 0.3333, 0.6667, 0.4807], ["Ga", 0.3333, 0.1667, 0.4807], ["Ga", 0.5, 0.5, 0.4807], ["Ga", 0.6667, 0.8333, 0.4807], ["Ga", 0.5, 0.0, 0.4807], ["Ga", 0.6667, 0.3333, 0.4807], ["Ga", 0.8333, 0.6667, 0.4807], ["Ga", 0.8333, 0.1667, 0.4807], ["N", 0.1667, 0.6667, 0.4673], ["N", 0.3333, 1.0, 0.4673], ["N", 0.1667, 0.1667, 0.4673], ["N", 0.3333, 0.5, 0.4673], ["N", 0.5, 0.8333, 0.4673], ["N", 0.5, 0.3333, 0.4673], ["N", 0.6667, 0.6667, 0.4673], ["N", 0.8333, 1.0, 0.4673], ["N", 0.6667, 0.1667, 0.4673], ["N", 0.8333, 0.5, 0.4673], ["N", 0.0, 0.8333, 0.4673], ["N", 1.0, 0.3333, 0.4673], ["Ga", 0.1667, 0.6667, 0.4261], ["Ga", 0.3333, 1.0, 0.4261], ["Ga", 0.1667, 0.1667, 0.4261], ["Ga", 0.3333, 0.5, 0.4261], ["Ga", 0.5, 0.8333, 0.4261], ["Ga", 0.5, 0.3333, 0.4261], ["Ga", 0.6667, 0.6667, 0.4261], ["Ga", 0.8333, 1.0, 0.4261], ["Ga", 0.6667, 0.1667, 0.4261], ["Ga", 0.8333, 0.5, 0.4261], ["Ga", 0.0, 0.8333, 0.4261], ["Ga", 1.0, 0.3333, 0.4261], ["N", 0.0, 0.5, 0.4127], ["N", 0.1667, 0.8333, 0.4127], ["N", 0.0, 0.0, 0.4127], ["N", 0.1667, 0.3333, 0.4127], ["N", 0.3333, 0.6667, 0.4127], ["N", 0.3333, 0.1667, 0.4127], ["N", 0.5, 0.5, 0.4127], ["N", 0.6667, 0.8333, 0.4127], ["N", 0.5, 0.0, 0.4127], ["N", 0.6667, 0.3333, 0.4127], ["N", 0.8333, 0.6667, 0.4127], ["N", 0.8333, 0.1667, 0.4127], ["Ga", 0.0, 0.5, 0.3715], ["Ga", 0.1667, 0.8333, 0.3715], ["Ga", 0.0, 0.0, 0.3715], ["Ga", 0.1667, 0.3333, 0.3715], ["Ga", 0.3333, 0.6667, 0.3715], ["Ga", 0.3333, 0.1667, 0.3715], ["Ga", 0.5, 0.5, 0.3715], ["Ga", 0.6667, 0.8333, 0.3715], ["Ga", 0.5, 0.0, 0.3715], ["Ga", 0.6667, 0.3333, 0.3715], ["Ga", 0.8333, 0.6667, 0.3715], ["Ga", 0.8333, 0.1667, 0.3715], ["N", 0.1667, 0.6667, 0.358], ["N", 0.3333, 1.0, 0.358], ["N", 0.1667, 0.1667, 0.358], ["N", 0.3333, 0.5, 0.358], ["N", 0.5, 0.8333, 0.358], ["N", 0.5, 0.3333, 0.358], ["N", 0.6667, 0.6667, 0.358], ["N", 0.8333, 1.0, 0.358], ["N", 0.6667, 0.1667, 0.358], ["N", 0.8333, 0.5, 0.358], ["N", 0.0, 0.8333, 0.358], ["N", 1.0, 0.3333, 0.358], ["H", 0.3333, 1.0, 0.3366], ["H", 0.1667, 0.1667, 0.3366], ["H", 0.3333, 0.5, 0.3366], ["H", 0.5, 0.8333, 0.3366], ["H", 0.6667, 0.6667, 0.3366], ["H", 0.6667, 0.1667, 0.3366], ["H", 0.8333, 0.5, 0.3366], ["H", 0.0, 0.8333, 0.3366], ["H", 1.0, 0.3333, 0.3366], ["Ga", 0.0063, 0.503, 0.9991], ["Ga", 0.164, 0.8358, 0.0023], ["Ga", 0.0041, 0.0047, 1.0], ["Ga", 0.169, 0.3328, 0.0021], ["Ga", 0.3359, 0.6667, 0.9999], ["Ga", 0.3356, 0.1658, 0.0001], ["Ga", 0.5013, 0.497, 0.9977], ["Ga", 0.6677, 0.832, 0.9985], ["Ga", 0.5011, 0.9976, 0.0011], ["Ga", 0.6691, 0.3343, 0.0031], ["Ga", 0.8355, 0.6642, 0.9995], ["Ga", 0.8345, 0.1703, 0.9997], ["N", 0.1696, 0.6694, 0.0134], ["N", 0.3349, 1.0, 0.0138], ["N", 0.1706, 0.1664, 0.0142], ["N", 0.3378, 0.5017, 0.0132], ["N", 0.5022, 0.8315, 0.0134], ["N", 0.4992, 0.3325, 0.0139], ["N", 0.6677, 0.665, 0.0123], ["N", 0.8341, 0.0013, 0.0125], ["N", 0.6666, 0.1644, 0.0144], ["N", 0.8402, 0.5018, 0.0138], ["N", 0.9967, 0.8346, 0.014], ["N", 0.0014, 0.3357, 0.0134], ["Ga", 0.167, 0.6665, 0.0545], ["Ga", 0.334, 0.0006, 0.0548], ["Ga", 0.1672, 0.1661, 0.0549], ["Ga", 0.335, 0.5008, 0.0543], ["Ga", 0.5006, 0.8328, 0.0544], ["Ga", 0.4993, 0.3337, 0.0546], ["Ga", 0.6666, 0.6663, 0.0537], ["Ga", 0.8332, 0.9999, 0.0539], ["Ga", 0.6669, 0.166, 0.055], ["Ga", 0.8352, 0.5011, 0.0547], ["Ga", 0.9988, 0.8334, 0.0548], ["Ga", 0.9997, 0.3338, 0.0545], ["N", 0.0, 0.5, 0.0681], ["N", 0.1667, 0.8333, 0.0681], ["N", 0.0, 0.0, 0.0681], ["N", 0.1667, 0.3333, 0.0681], ["N", 0.3333, 0.6667, 0.0681], ["N", 0.3333, 0.1667, 0.0681], ["N", 0.5, 0.5, 0.0681], ["N", 0.6667, 0.8333, 0.0681], ["N", 0.5, 0.0, 0.0681], ["N", 0.6667, 0.3333, 0.0681], ["N", 0.8333, 0.6667, 0.0681], ["N", 0.8333, 0.1667, 0.0681], ["Ga", 0.0, 0.5, 0.1092], ["Ga", 0.1667, 0.8333, 0.1092], ["Ga", 0.0, 0.0, 0.1092], ["Ga", 0.1667, 0.3333, 0.1092], ["Ga", 0.3333, 0.6667, 0.1092], ["Ga", 0.3333, 0.1667, 0.1092], ["Ga", 0.5, 0.5, 0.1092], ["Ga", 0.6667, 0.8333, 0.1092], ["Ga", 0.5, 0.0, 0.1092], ["Ga", 0.6667, 0.3333, 0.1092], ["Ga", 0.8333, 0.6667, 0.1092], ["Ga", 0.8333, 0.1667, 0.1092], ["N", 0.1667, 0.6667, 0.1227], ["N", 0.3333, 1.0, 0.1227], ["N", 0.1667, 0.1667, 0.1227], ["N", 0.3333, 0.5, 0.1227], ["N", 0.5, 0.8333, 0.1227], ["N", 0.5, 0.3333, 0.1227], ["N", 0.6667, 0.6667, 0.1227], ["N", 0.8333, 1.0, 0.1227], ["N", 0.6667, 0.1667, 0.1227], ["N", 0.8333, 0.5, 0.1227], ["N", 0.0, 0.8333, 0.1227], ["N", 1.0, 0.3333, 0.1227], ["Ga", 0.1667, 0.6667, 0.1638], ["Ga", 0.3333, 1.0, 0.1638], ["Ga", 0.1667, 0.1667, 0.1638], ["Ga", 0.3333, 0.5, 0.1638], ["Ga", 0.5, 0.8333, 0.1638], ["Ga", 0.5, 0.3333, 0.1638], ["Ga", 0.6667, 0.6667, 0.1638], ["Ga", 0.8333, 1.0, 0.1638], ["Ga", 0.6667, 0.1667, 0.1638], ["Ga", 0.8333, 0.5, 0.1638], ["Ga", 0.0, 0.8333, 0.1638], ["Ga", 1.0, 0.3333, 0.1638], ["N", 0.0, 0.5, 0.1773], ["N", 0.1667, 0.8333, 0.1773], ["N", 0.0, 0.0, 0.1773], ["N", 0.1667, 0.3333, 0.1773], ["N", 0.3333, 0.6667, 0.1773], ["N", 0.3333, 0.1667, 0.1773], ["N", 0.5, 0.5, 0.1773], ["N", 0.6667, 0.8333, 0.1773], ["N", 0.5, 0.0, 0.1773], ["N", 0.6667, 0.3333, 0.1773], ["N", 0.8333, 0.6667, 0.1773], ["N", 0.8333, 0.1667, 0.1773], ["Ga", 0.0, 0.5, 0.2184], ["Ga", 0.1667, 0.8333, 0.2184], ["Ga", 0.0, 0.0, 0.2184], ["Ga", 0.1667, 0.3333, 0.2184], ["Ga", 0.3333, 0.6667, 0.2184], ["Ga", 0.3333, 0.1667, 0.2184], ["Ga", 0.5, 0.5, 0.2184], ["Ga", 0.6667, 0.8333, 0.2184], ["Ga", 0.5, 0.0, 0.2184], ["Ga", 0.6667, 0.3333, 0.2184], ["Ga", 0.8333, 0.6667, 0.2184], ["Ga", 0.8333, 0.1667, 0.2184], ["N", 0.1667, 0.6667, 0.2319], ["N", 0.3333, 1.0, 0.2319], ["N", 0.1667, 0.1667, 0.2319], ["N", 0.3333, 0.5, 0.2319], ["N", 0.5, 0.8333, 0.2319], ["N", 0.5, 0.3333, 0.2319], ["N", 0.6667, 0.6667, 0.2319], ["N", 0.8333, 1.0, 0.2319], ["N", 0.6667, 0.1667, 0.2319], ["N", 0.8333, 0.5, 0.2319], ["N", 0.0, 0.8333, 0.2319], ["N", 1.0, 0.3333, 0.2319], ["H", 0.3333, 1.0, 0.2533], ["H", 0.1667, 0.1667, 0.2533], ["H", 0.3333, 0.5, 0.2533], ["H", 0.5, 0.8333, 0.2533], ["H", 0.6667, 0.6667, 0.2533], ["H", 0.6667, 0.1667, 0.2533], ["H", 0.8333, 0.5, 0.2533], ["H", 0.0, 0.8333, 0.2533], ["H", 1.0, 0.3333, 0.2533], ["Zn", 0.9082, 0.9486, 0.8781], ["Zn", 0.3212, 0.1165, 0.7766], ["O", 0.2229, 0.9887, 0.8429], ["O", 0.4944, 0.6804, 0.6779], ["O", 0.0348, 0.5213, 0.9588], ["O", 0.6707, 0.8601, 0.6308], ["Ho", 0.6085, 0.0647, 0.7749], ["O", 0.0562, 0.1894, 0.6746], ["O", 0.5109, 0.6223, 0.7383], ["O", 0.0124, 0.6089, 0.782], ["Ho", 0.2329, 0.7769, 0.7712], ["O", 0.8635, 0.8407, 0.6789], ["O", 0.0398, 0.7507, 0.689], ["O", 0.837, 0.6772, 0.6281], ["O", 0.2825, 0.2504, 0.8006], ["O", 0.7554, 0.4742, 0.8427], ["O", 0.1814, 0.3552, 0.6282], ["Zn", 0.3301, 0.9916, 0.9443], ["Zn", 0.6514, 0.2893, 0.8212], ["Ho", 0.4788, 0.8089, 0.718], ["O", 0.2297, 0.3641, 0.7406], ["O", 0.7588, 0.2816, 0.793], ["O", 0.8487, 0.1687, 0.6268], ["Zn", 0.486, 0.8243, 0.6496], ["Zn", 0.6517, 0.1532, 0.9464], ["O", 0.219, 0.3599, 0.85], ["O", 0.9694, 0.1868, 0.7915], ["Ho", 0.068, 0.917, 0.7221], ["O", 0.9342, 0.4151, 0.8943], ["Zn", 0.1948, 0.4836, 0.9437], ["O", 0.2382, 0.6718, 0.7312], ["Ho", 0.4318, 0.4405, 0.7702], ["O", 0.4349, 0.2683, 0.7499], ["O", 0.2134, 0.4167, 0.9075], ["Zn", 0.9927, 0.8237, 0.6489], ["Zn", 0.8737, 0.6593, 0.7774], ["O", 0.3584, 0.3782, 0.682], ["O", 0.5169, 0.661, 0.9055], ["O", 0.3641, 0.8427, 0.6811], ["Zn", 0.1068, 0.2563, 0.8188], ["Ho", 0.6766, 0.6869, 0.6526], ["Zn", 0.6925, 0.7273, 0.757], ["Zn", 0.9886, 0.8419, 0.9449], ["O", 0.0061, 0.5077, 0.6276], ["Zn", 0.823, 0.9864, 0.7313], ["O", 0.6982, 0.9585, 0.7021], ["Zn", 0.6831, 0.1785, 0.6428], ["O", 0.5399, 0.0624, 0.7313], ["Ho", 0.2904, 0.5903, 0.8397], ["Ho", 0.8371, 0.4504, 0.9328], ["Ho", 0.5241, 0.3478, 0.657], ["O", 0.6645, 0.5708, 0.7842], ["O", 0.0055, 0.9994, 0.6299], ["Ho", 0.4098, 0.9497, 0.8378], ["O", 0.0181, 0.0208, 0.961], ["O", 0.1507, 0.8494, 0.9635], ["Zn", 0.8374, 0.6629, 0.701], ["O", 0.3264, 0.6648, 0.9606], ["Ho", 0.4759, 0.8187, 0.928], ["O", 0.3403, 0.1582, 0.9599], ["Ho", 0.3208, 0.2247, 0.8451], ["Ho", 0.8373, 0.0167, 0.9355], ["Zn", 0.4013, 0.4721, 0.8923], ["Ho", 0.333, 0.0019, 0.6608], ["Zn", 0.3401, 0.5103, 0.6525], ["O", 0.7444, 0.92, 0.7679], ["O", 0.894, 0.8061, 0.808], ["Ho", 0.8228, 0.9737, 0.8133], ["O", 0.5116, 0.4839, 0.9591], ["Zn", 0.5131, 0.3191, 0.9428], ["O", 0.2951, 0.845, 0.9182], ["Ho", 0.0068, 0.352, 0.6552], ["Zn", 0.6651, 0.134, 0.7018], ["Zn", 0.2082, 0.4924, 0.7193], ["Zn", 0.1657, 0.18, 0.643], ["Ho", 0.0367, 0.2986, 0.8783], ["O", 0.5076, 0.1914, 0.8474], ["O", 0.8762, 0.8467, 0.9134], ["O", 0.4964, 0.4526, 0.8572], ["O", 0.8602, 0.7375, 0.7393], ["Zn", 0.0767, 0.2164, 0.7599], ["O", 0.4146, 0.7785, 0.864], ["O", 0.427, 0.0433, 0.7951], ["O", 0.4546, 0.5972, 0.8101], ["O", 0.1651, 0.5205, 0.6814], ["Zn", 0.9118, 0.48, 0.8594], ["O", 0.6648, 0.8293, 0.9592], ["Ho", 0.6031, 0.3554, 0.8816], ["O", 0.6634, 0.3276, 0.6276], ["O", 0.6147, 0.9599, 0.8168], ["Zn", 0.4362, 0.1598, 0.7191], ["O", 0.8253, 0.1768, 0.9609], ["O", 0.4587, 0.8366, 0.7635], ["O", 0.0411, 0.4529, 0.8364], ["O", 0.1701, 0.3266, 0.9641], ["O", 0.3913, 0.2896, 0.9042], ["O", 0.7401, 0.8191, 0.8523], ["O", 0.5244, 0.1778, 0.6804], ["O", 0.662, 0.5293, 0.6857], ["Zn", 0.9411, 0.4354, 0.8005], ["Zn", 0.0613, 0.8969, 0.8249], ["Ho", 0.8462, 0.0229, 0.6628], ["O", 0.7358, 0.5332, 0.9072], ["Zn", 0.1735, 0.6951, 0.6947], ["O", 0.6698, 0.9639, 0.9054], ["O", 0.1814, 0.9375, 0.76], ["O", 0.2917, 0.7494, 0.8134], ["O", 0.3329, 0.1722, 0.6315], ["O", 0.011, 0.1309, 0.9054], ["Zn", 0.4995, 0.5329, 0.7035], ["Ho", 0.6772, 0.6568, 0.9326], ["Ho", 0.6622, 0.6133, 0.8304], ["O", 0.6746, 0.3337, 0.9652], ["Zn", 0.5982, 0.8208, 0.8749], ["O", 0.4953, 0.9882, 0.9618], ["O", 0.3359, 0.6667, 0.6283], ["O", 0.9868, 0.0893, 0.847], ["O", 0.1684, 0.8395, 0.6304], ["O", 0.504, 0.5069, 0.6292], ["Ho", 0.1975, 0.2108, 0.9325], ["O", 0.8487, 0.6569, 0.9606], ["O", 0.0194, 0.0827, 0.7305], ["Zn", 0.2004, 0.2288, 0.7032], ["O", 0.6306, 0.2478, 0.9158], ["Zn", 0.1694, 0.6685, 0.6395], ["Zn", 0.1722, 0.7056, 0.9444], ["Zn", 0.4942, 0.7771, 0.7979], ["O", 0.506, 0.0041, 0.631], ["O", 0.8078, 0.2179, 0.6766], ["O", 0.2506, 0.0736, 0.6978]]}, "structure_after_r2scan": {"lattice_angstrom": [[9.567, 5.524, 0.0], [-9.567, 5.524, 0.0], [0.0, 0.0, 47.561]], "sites_fractional": [["Ga", 0.9965, 0.4995, 0.5891], ["Ga", 0.1658, 0.8366, 0.5897], ["Ga", 0.9986, 0.9991, 0.5908], ["Ga", 0.168, 0.3386, 0.5896], ["Ga", 0.3345, 0.6669, 0.5887], ["Ga", 0.3339, 0.1695, 0.5912], ["Ga", 0.4999, 0.5015, 0.59], ["Ga", 0.6682, 0.8395, 0.5909], ["Ga", 0.501, 0.0017, 0.5909], ["Ga", 0.6673, 0.3351, 0.5895], ["Ga", 0.8337, 0.6672, 0.5897], ["Ga", 0.8365, 0.167, 0.5889], ["N", 0.1669, 0.6694, 0.5766], ["N", 0.3345, 0.003, 0.5775], ["N", 0.1667, 0.1683, 0.5774], ["N", 0.335, 0.5019, 0.5758], ["N", 0.5008, 0.836, 0.5768], ["N", 0.4987, 0.3343, 0.5767], ["N", 0.6661, 0.6705, 0.5771], ["N", 0.8345, 0.9996, 0.5762], ["N", 0.6672, 0.1665, 0.5766], ["N", 0.8321, 0.5011, 0.5758], ["N", 0.0008, 0.835, 0.5763], ["N", 0.0011, 0.3355, 0.5757], ["Ga", 0.1666, 0.6672, 0.5355], ["Ga", 0.3338, 0.0008, 0.5359], ["Ga", 0.1667, 0.1667, 0.536], ["Ga", 0.3337, 0.5, 0.5351], ["Ga", 0.5007, 0.8342, 0.5356], ["Ga", 0.4995, 0.3333, 0.5357], ["Ga", 0.6665, 0.6675, 0.5359], ["Ga", 0.8336, 0.9995, 0.5354], ["Ga", 0.6666, 0.1665, 0.5356], ["Ga", 0.833, 0.5002, 0.5352], ["Ga", 0.0, 0.8337, 0.5355], ["Ga", 0.0003, 0.3336, 0.5351], ["N", 0.0, 0.5, 0.5219], ["N", 0.1667, 0.8333, 0.5219], ["N", 0.0, 0.0, 0.5219], ["N", 0.1667, 0.3333, 0.5219], ["N", 0.3333, 0.6667, 0.5219], ["N", 0.3333, 0.1667, 0.5219], ["N", 0.5, 0.5, 0.5219], ["N", 0.6667, 0.8333, 0.5219], ["N", 0.5, 0.0, 0.5219], ["N", 0.6667, 0.3333, 0.5219], ["N", 0.8333, 0.6667, 0.5219], ["N", 0.8333, 0.1667, 0.5219], ["Ga", 0.0, 0.5, 0.4807], ["Ga", 0.1667, 0.8333, 0.4807], ["Ga", 0.0, 0.0, 0.4807], ["Ga", 0.1667, 0.3333, 0.4807], ["Ga", 0.3333, 0.6667, 0.4807], ["Ga", 0.3333, 0.1667, 0.4807], ["Ga", 0.5, 0.5, 0.4807], ["Ga", 0.6667, 0.8333, 0.4807], ["Ga", 0.5, 0.0, 0.4807], ["Ga", 0.6667, 0.3333, 0.4807], ["Ga", 0.8333, 0.6667, 0.4807], ["Ga", 0.8333, 0.1667, 0.4807], ["N", 0.1667, 0.6667, 0.4673], ["N", 0.3333, 1.0, 0.4673], ["N", 0.1667, 0.1667, 0.4673], ["N", 0.3333, 0.5, 0.4673], ["N", 0.5, 0.8333, 0.4673], ["N", 0.5, 0.3333, 0.4673], ["N", 0.6667, 0.6667, 0.4673], ["N", 0.8333, 1.0, 0.4673], ["N", 0.6667, 0.1667, 0.4673], ["N", 0.8333, 0.5, 0.4673], ["N", 0.0, 0.8333, 0.4673], ["N", 1.0, 0.3333, 0.4673], ["Ga", 0.1667, 0.6667, 0.4261], ["Ga", 0.3333, 1.0, 0.4261], ["Ga", 0.1667, 0.1667, 0.4261], ["Ga", 0.3333, 0.5, 0.4261], ["Ga", 0.5, 0.8333, 0.4261], ["Ga", 0.5, 0.3333, 0.4261], ["Ga", 0.6667, 0.6667, 0.4261], ["Ga", 0.8333, 1.0, 0.4261], ["Ga", 0.6667, 0.1667, 0.4261], ["Ga", 0.8333, 0.5, 0.4261], ["Ga", 0.0, 0.8333, 0.4261], ["Ga", 1.0, 0.3333, 0.4261], ["N", 0.0, 0.5, 0.4127], ["N", 0.1667, 0.8333, 0.4127], ["N", 0.0, 0.0, 0.4127], ["N", 0.1667, 0.3333, 0.4127], ["N", 0.3333, 0.6667, 0.4127], ["N", 0.3333, 0.1667, 0.4127], ["N", 0.5, 0.5, 0.4127], ["N", 0.6667, 0.8333, 0.4127], ["N", 0.5, 0.0, 0.4127], ["N", 0.6667, 0.3333, 0.4127], ["N", 0.8333, 0.6667, 0.4127], ["N", 0.8333, 0.1667, 0.4127], ["Ga", 0.0, 0.5, 0.3715], ["Ga", 0.1667, 0.8333, 0.3715], ["Ga", 0.0, 0.0, 0.3715], ["Ga", 0.1667, 0.3333, 0.3715], ["Ga", 0.3333, 0.6667, 0.3715], ["Ga", 0.3333, 0.1667, 0.3715], ["Ga", 0.5, 0.5, 0.3715], ["Ga", 0.6667, 0.8333, 0.3715], ["Ga", 0.5, 0.0, 0.3715], ["Ga", 0.6667, 0.3333, 0.3715], ["Ga", 0.8333, 0.6667, 0.3715], ["Ga", 0.8333, 0.1667, 0.3715], ["N", 0.1667, 0.6667, 0.358], ["N", 0.3333, 1.0, 0.358], ["N", 0.1667, 0.1667, 0.358], ["N", 0.3333, 0.5, 0.358], ["N", 0.5, 0.8333, 0.358], ["N", 0.5, 0.3333, 0.358], ["N", 0.6667, 0.6667, 0.358], ["N", 0.8333, 1.0, 0.358], ["N", 0.6667, 0.1667, 0.358], ["N", 0.8333, 0.5, 0.358], ["N", 0.0, 0.8333, 0.358], ["N", 1.0, 0.3333, 0.358], ["H", 0.3333, 1.0, 0.3366], ["H", 0.1667, 0.1667, 0.3366], ["H", 0.3333, 0.5, 0.3366], ["H", 0.5, 0.8333, 0.3366], ["H", 0.6667, 0.6667, 0.3366], ["H", 0.6667, 0.1667, 0.3366], ["H", 0.8333, 0.5, 0.3366], ["H", 0.0, 0.8333, 0.3366], ["H", 1.0, 0.3333, 0.3366], ["Ga", 0.0041, 0.5004, 0.9981], ["Ga", 0.1613, 0.8326, 0.0018], ["Ga", 0.0018, 0.0015, 0.0004], ["Ga", 0.1673, 0.3301, 0.0023], ["Ga", 0.3329, 0.6643, 0.0], ["Ga", 0.3323, 0.1625, 0.0006], ["Ga", 0.4996, 0.4982, 0.999], ["Ga", 0.6645, 0.8288, 0.9989], ["Ga", 0.5009, 0.9969, 0.0005], ["Ga", 0.6662, 0.332, 0.0009], ["Ga", 0.8323, 0.6613, 0.9988], ["Ga", 0.8327, 0.169, 0.9995], ["N", 0.1665, 0.6666, 0.0131], ["N", 0.3333, 0.9967, 0.0136], ["N", 0.1681, 0.1636, 0.0146], ["N", 0.335, 0.5001, 0.0137], ["N", 0.4997, 0.8302, 0.0133], ["N", 0.4983, 0.3309, 0.0135], ["N", 0.6674, 0.6644, 0.0129], ["N", 0.8318, 0.9995, 0.0124], ["N", 0.6651, 0.1647, 0.0138], ["N", 0.8367, 0.4979, 0.0128], ["N", 0.9945, 0.8312, 0.0138], ["N", 0.0, 0.3342, 0.0133], ["Ga", 0.1664, 0.6661, 0.0544], ["Ga", 0.3337, 0.9999, 0.0547], ["Ga", 0.1669, 0.166, 0.0551], ["Ga", 0.3344, 0.5006, 0.0546], ["Ga", 0.5002, 0.8328, 0.0544], ["Ga", 0.4997, 0.3334, 0.0544], ["Ga", 0.667, 0.6665, 0.054], ["Ga", 0.8328, 0.9998, 0.0539], ["Ga", 0.6666, 0.1665, 0.0546], ["Ga", 0.8345, 0.5002, 0.0541], ["Ga", 0.9984, 0.8328, 0.0546], ["Ga", 0.9994, 0.3338, 0.0544], ["N", 0.0, 0.5, 0.0681], ["N", 0.1667, 0.8333, 0.0681], ["N", 0.0, 0.0, 0.0681], ["N", 0.1667, 0.3333, 0.0681], ["N", 0.3333, 0.6667, 0.0681], ["N", 0.3333, 0.1667, 0.0681], ["N", 0.5, 0.5, 0.0681], ["N", 0.6667, 0.8333, 0.0681], ["N", 0.5, 0.0, 0.0681], ["N", 0.6667, 0.3333, 0.0681], ["N", 0.8333, 0.6667, 0.0681], ["N", 0.8333, 0.1667, 0.0681], ["Ga", 0.0, 0.5, 0.1092], ["Ga", 0.1667, 0.8333, 0.1092], ["Ga", 0.0, 0.0, 0.1092], ["Ga", 0.1667, 0.3333, 0.1092], ["Ga", 0.3333, 0.6667, 0.1092], ["Ga", 0.3333, 0.1667, 0.1092], ["Ga", 0.5, 0.5, 0.1092], ["Ga", 0.6667, 0.8333, 0.1092], ["Ga", 0.5, 0.0, 0.1092], ["Ga", 0.6667, 0.3333, 0.1092], ["Ga", 0.8333, 0.6667, 0.1092], ["Ga", 0.8333, 0.1667, 0.1092], ["N", 0.1667, 0.6667, 0.1227], ["N", 0.3333, 1.0, 0.1227], ["N", 0.1667, 0.1667, 0.1227], ["N", 0.3333, 0.5, 0.1227], ["N", 0.5, 0.8333, 0.1227], ["N", 0.5, 0.3333, 0.1227], ["N", 0.6667, 0.6667, 0.1227], ["N", 0.8333, 1.0, 0.1227], ["N", 0.6667, 0.1667, 0.1227], ["N", 0.8333, 0.5, 0.1227], ["N", 0.0, 0.8333, 0.1227], ["N", 1.0, 0.3333, 0.1227], ["Ga", 0.1667, 0.6667, 0.1638], ["Ga", 0.3333, 1.0, 0.1638], ["Ga", 0.1667, 0.1667, 0.1638], ["Ga", 0.3333, 0.5, 0.1638], ["Ga", 0.5, 0.8333, 0.1638], ["Ga", 0.5, 0.3333, 0.1638], ["Ga", 0.6667, 0.6667, 0.1638], ["Ga", 0.8333, 1.0, 0.1638], ["Ga", 0.6667, 0.1667, 0.1638], ["Ga", 0.8333, 0.5, 0.1638], ["Ga", 0.0, 0.8333, 0.1638], ["Ga", 1.0, 0.3333, 0.1638], ["N", 0.0, 0.5, 0.1773], ["N", 0.1667, 0.8333, 0.1773], ["N", 0.0, 0.0, 0.1773], ["N", 0.1667, 0.3333, 0.1773], ["N", 0.3333, 0.6667, 0.1773], ["N", 0.3333, 0.1667, 0.1773], ["N", 0.5, 0.5, 0.1773], ["N", 0.6667, 0.8333, 0.1773], ["N", 0.5, 0.0, 0.1773], ["N", 0.6667, 0.3333, 0.1773], ["N", 0.8333, 0.6667, 0.1773], ["N", 0.8333, 0.1667, 0.1773], ["Ga", 0.0, 0.5, 0.2184], ["Ga", 0.1667, 0.8333, 0.2184], ["Ga", 0.0, 0.0, 0.2184], ["Ga", 0.1667, 0.3333, 0.2184], ["Ga", 0.3333, 0.6667, 0.2184], ["Ga", 0.3333, 0.1667, 0.2184], ["Ga", 0.5, 0.5, 0.2184], ["Ga", 0.6667, 0.8333, 0.2184], ["Ga", 0.5, 0.0, 0.2184], ["Ga", 0.6667, 0.3333, 0.2184], ["Ga", 0.8333, 0.6667, 0.2184], ["Ga", 0.8333, 0.1667, 0.2184], ["N", 0.1667, 0.6667, 0.2319], ["N", 0.3333, 1.0, 0.2319], ["N", 0.1667, 0.1667, 0.2319], ["N", 0.3333, 0.5, 0.2319], ["N", 0.5, 0.8333, 0.2319], ["N", 0.5, 0.3333, 0.2319], ["N", 0.6667, 0.6667, 0.2319], ["N", 0.8333, 1.0, 0.2319], ["N", 0.6667, 0.1667, 0.2319], ["N", 0.8333, 0.5, 0.2319], ["N", 0.0, 0.8333, 0.2319], ["N", 1.0, 0.3333, 0.2319], ["H", 0.3333, 1.0, 0.2533], ["H", 0.1667, 0.1667, 0.2533], ["H", 0.3333, 0.5, 0.2533], ["H", 0.5, 0.8333, 0.2533], ["H", 0.6667, 0.6667, 0.2533], ["H", 0.6667, 0.1667, 0.2533], ["H", 0.8333, 0.5, 0.2533], ["H", 0.0, 0.8333, 0.2533], ["H", 1.0, 0.3333, 0.2533], ["Zn", 0.8461, 0.9433, 0.8807], ["Zn", 0.3187, 0.1045, 0.7723], ["O", 0.2037, 0.9835, 0.8391], ["O", 0.4889, 0.6764, 0.6772], ["O", 0.0303, 0.5149, 0.9578], ["O", 0.6668, 0.8566, 0.6307], ["Ho", 0.5925, 0.0406, 0.7734], ["O", 0.0459, 0.1825, 0.6747], ["O", 0.4979, 0.6141, 0.7368], ["O", 0.9949, 0.6047, 0.7793], ["Ho", 0.22, 0.7672, 0.7693], ["O", 0.857, 0.8369, 0.6785], ["O", 0.0274, 0.7393, 0.688], ["O", 0.8317, 0.6757, 0.6277], ["O", 0.2786, 0.24, 0.7941], ["O", 0.735, 0.45, 0.8428], ["O", 0.1743, 0.3496, 0.6284], ["Zn", 0.3273, 0.9864, 0.9449], ["Zn", 0.6354, 0.264, 0.8213], ["Ho", 0.4699, 0.8008, 0.7167], ["O", 0.2222, 0.3551, 0.7409], ["O", 0.7416, 0.2581, 0.7924], ["O", 0.843, 0.165, 0.6272], ["Zn", 0.4807, 0.8205, 0.6491], ["Zn", 0.6497, 0.1538, 0.9439], ["O", 0.1844, 0.3306, 0.8496], ["O", 0.9622, 0.141, 0.7927], ["Ho", 0.0565, 0.9098, 0.7197], ["O", 0.9669, 0.4528, 0.893], ["Zn", 0.1951, 0.4772, 0.9437], ["O", 0.227, 0.6631, 0.7302], ["Ho", 0.4247, 0.4294, 0.767], ["O", 0.4332, 0.2617, 0.7464], ["O", 0.2086, 0.3958, 0.9087], ["Zn", 0.9871, 0.8203, 0.6488], ["Zn", 0.8576, 0.6578, 0.7754], ["O", 0.348, 0.3695, 0.6813], ["O", 0.4981, 0.6448, 0.9063], ["O", 0.3557, 0.8361, 0.6803], ["Zn", 0.0233, 0.2541, 0.8238], ["Ho", 0.6712, 0.6828, 0.6521], ["Zn", 0.6755, 0.7234, 0.7565], ["Zn", 0.9821, 0.8344, 0.9443], ["O", 0.0017, 0.5013, 0.6276], ["Zn", 0.823, 0.9868, 0.7327], ["O", 0.6946, 0.9523, 0.7029], ["Zn", 0.6765, 0.1761, 0.6433], ["O", 0.5241, 0.0434, 0.73], ["Ho", 0.2669, 0.5688, 0.8378], ["Ho", 0.8365, 0.4489, 0.9295], ["Ho", 0.5151, 0.3421, 0.6566], ["O", 0.6489, 0.5617, 0.7832], ["O", 0.0006, 0.9961, 0.6298], ["Ho", 0.3871, 0.9307, 0.8351], ["O", 0.0126, 0.0131, 0.9614], ["O", 0.1457, 0.8416, 0.9628], ["Zn", 0.8265, 0.6571, 0.7003], ["O", 0.322, 0.6596, 0.9607], ["Ho", 0.4767, 0.8118, 0.9296], ["O", 0.3327, 0.151, 0.9609], ["Ho", 0.3007, 0.219, 0.8378], ["Ho", 0.8314, 0.0072, 0.938], ["Zn", 0.3933, 0.4548, 0.8924], ["Ho", 0.3276, 0.9961, 0.6595], ["Zn", 0.3307, 0.5058, 0.6527], ["O", 0.7244, 0.9139, 0.7678], ["O", 0.8697, 0.7897, 0.8082], ["Ho", 0.7947, 0.9541, 0.8147], ["O", 0.5122, 0.4941, 0.9607], ["Zn", 0.4993, 0.3264, 0.9457], ["O", 0.3006, 0.8429, 0.9186], ["Ho", 1.0, 0.3456, 0.6555], ["Zn", 0.6565, 0.1231, 0.7016], ["Zn", 0.1993, 0.4834, 0.7198], ["Zn", 0.1607, 0.1752, 0.6438], ["Ho", 0.0217, 0.2892, 0.8821], ["O", 0.4832, 0.171, 0.8457], ["O", 0.8641, 0.8379, 0.9142], ["O", 0.4724, 0.4256, 0.8566], ["O", 0.8455, 0.7372, 0.7382], ["Zn", 0.1002, 0.1966, 0.7651], ["O", 0.3864, 0.7556, 0.8617], ["O", 0.4045, 0.0149, 0.7923], ["O", 0.4337, 0.5757, 0.8104], ["O", 0.1605, 0.5129, 0.6812], ["Zn", 0.9012, 0.4707, 0.8581], ["O", 0.6555, 0.8212, 0.9597], ["Ho", 0.5806, 0.3249, 0.882], ["O", 0.6557, 0.3241, 0.6276], ["O", 0.5867, 0.9386, 0.8161], ["Zn", 0.4257, 0.1464, 0.7165], ["O", 0.8202, 0.1714, 0.9609], ["O", 0.4419, 0.8174, 0.7622], ["O", 0.0163, 0.431, 0.8315], ["O", 0.1702, 0.3203, 0.9645], ["O", 0.397, 0.2821, 0.909], ["O", 0.7095, 0.7904, 0.8515], ["O", 0.5189, 0.1708, 0.679], ["O", 0.6532, 0.5232, 0.6845], ["Zn", 0.911, 0.4306, 0.7964], ["Zn", 0.0415, 0.8795, 0.8224], ["Ho", 0.8379, 0.0181, 0.663], ["O", 0.7094, 0.5107, 0.9067], ["Zn", 0.1636, 0.6868, 0.6939], ["O", 0.6717, 0.9356, 0.9042], ["O", 0.1707, 0.9258, 0.7567], ["O", 0.2682, 0.7268, 0.8115], ["O", 0.3284, 0.1682, 0.6313], ["O", 0.9986, 0.1233, 0.908], ["Zn", 0.4906, 0.5262, 0.7022], ["Ho", 0.6712, 0.6511, 0.9312], ["Ho", 0.6415, 0.5912, 0.8296], ["O", 0.6628, 0.3265, 0.962], ["Zn", 0.5627, 0.787, 0.8737], ["O", 0.4986, 0.989, 0.961], ["O", 0.3304, 0.6633, 0.6279], ["O", 0.9011, 0.0958, 0.8519], ["O", 0.1631, 0.8357, 0.6299], ["O", 0.5, 0.5032, 0.6291], ["Ho", 0.1881, 0.1992, 0.933], ["O", 0.8401, 0.6509, 0.9598], ["O", 0.0194, 0.078, 0.7318], ["Zn", 0.1885, 0.2224, 0.7039], ["O", 0.6841, 0.2471, 0.9091], ["Zn", 0.1631, 0.6644, 0.6392], ["Zn", 0.1693, 0.6993, 0.9433], ["Zn", 0.4688, 0.7533, 0.797], ["O", 0.5007, 0.0001, 0.6306], ["O", 0.8014, 0.2123, 0.6768], ["O", 0.2389, 0.0631, 0.6954]]}, "definitions": "The barrier for holes is the channel's valence edge less the insulator's, and that for electrons is the insulator's conduction edge less the channel's. By our own rule, the glass's valence edge passes over one filled level for every 20 anions, which in oxides usually puts it 0.2 to 0.7 eV under the highest, and with nitrogen can put it further. Its conduction edge passes over up to as many empty levels that are spread over fewer than ten atoms.", "run_times": ["r²SCAN and HSE06 on the channel's crystal in our DFT code (4 atoms): 11 s on 16 vCPUs (Intel Xeon).", "melt, quench and vibrations of the glass with PET-MAD, 6 runs (121 atoms): 2,553 to 4,402 s each on 4 vCPUs (AMD EPYC).", "r²SCAN relaxation of the glass in our DFT code, 6 runs (121 atoms): 184 to 1,174 s each on 16 vCPUs (AMD EPYC, Intel Xeon).", "levels of the glass in our DFT code, once with HSE06 and twice with dielectric-dependent PBE0, 6 runs (121 atoms): 358 to 782 s each on 16 vCPUs (AMD EPYC, Intel Xeon).", "melt and quench of the insulator on the channel with PET-MAD, 10 runs (298 atoms): 1,143 to 1,943 s each on 16 vCPUs (AMD EPYC).", "r²SCAN relaxation of the stack in our DFT code, 10 runs (388 atoms): 489 to 1,181 s each on 16 vCPUs (AMD EPYC, Intel Xeon)."]}